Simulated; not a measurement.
{"formula": "RbCuZrS3", "space_group": "Cmcm", "property": "relaxed structure and ground state", "method": {"name": "rVV10", "program": "VASP 6.6.1", "in_general": "The crystal is relaxed with density functional theory in VASP, a plane-wave PAW code, using rVV10, a nonlocal van der Waals functional, with spin. DFT starts from a learned potential's guess (PET-MAD or PET-OMat) where that lies near the starting structure, and from the starting structure too where the guess goes far. A few collinear magnetic orders are tried wherever a moment survives, and the relaxation keeps the starting symmetry unless such an order lowers it. All this is at 0 K, for perfectly ordered crystals, without zero-point energy, spin–orbit coupling or a Hubbard U. VASP gives the energies, forces and stresses, and our own optimiser moves the atoms and the cell, with the stress corrected for the finite cutoff."}, "values": {"volume_Å3_per_atom": 22.76, "density_g_per_cm3": 4.09, "formation_energy_eV_per_atom": -1.338, "band_gap_eV": 0.66, "least_direct_gap_eV": 0.66, "magnetic_order": "none"}, "structure": {"cell": {"a": 3.797, "b": 14.54, "c": 9.893}, "sites": [["Rb", "4c", 0, 0.2575, 0.25], ["Cu", "4c", 0, 0.5369, 0.25], ["Zr", "4a", 0, 0, 0], ["S", "4c", 0, 0.9401, 0.25], ["S", "8f", 0, 0.3805, 0.5506]], "relaxed_in": "rVV10", "starting_structure": "a calculated one from the Alexandria database", "before_relaxation": {"space_group": "Cmcm", "cell": {"a": 3.785, "b": 14.941, "c": 9.861}, "sites": [["Rb", "4c", 0, 0.2562, 0.25], ["Cu", "4c", 0, 0.5328, 0.25], ["Zr", "4a", 0, 0, 0], ["S", "4c", 0, 0.94, 0.25], ["S", "8f", 0, 0.385, 0.5535]]}}, "notes_on_the_results": {"notes": ["Relaxed RbCuZrS₃: space group Cmcm, 12 atoms in the primitive cell, 22.76 Å³ per atom, 4.09 g/cm³", "Neighbours: Rb has 8 S (2 at 3.26, 4 at 3.39 and 2 at 3.47 Å). Cu has 4 S (2 at 2.31 and 2 at 2.36 Å) and 4 Zr at 3.16 Å [CuS₄ tetrahedron, angles 107 to 117°]. Zr has 6 S at 2.62 Å and 4 Cu at 3.16 Å [ZrS₆ octahedron]. S1 has 2 Cu at 2.36 Å (107° apart), 2 Zr at 2.62 Å and 2 Rb at 3.26 Å. S2 has 1 Cu at 2.31 Å, 2 Zr at 2.62 Å and 3 Rb (2 at 3.39 and 1 at 3.47 Å). The shortest Rb–Cu distance is 3.73 Å, Rb–Rb 3.80 Å, Cu–Cu 3.80 Å and Zr–Zr 3.80 Å.", "Formation energy: −1.338 eV per atom, from bcc Rb (space group Im-3m), fcc Cu (space group Fm-3m), hcp Zr (space group P6_3/mmc) and orthorhombic S₈ (space group Fddd).", "Magnetism: no moments survive from a start with parallel spins.", "Band gap (rVV10): 0.66 eV, direct, at Γ."]}, "run_times": {"this_calculation": ["The learned potential PET-MAD, first guess at the structure, which DFT may not use (12 atoms): 14 s on 4 vCPUs (Intel Xeon).", "VASP, rVV10 single point, 2 runs (12 atoms): 87 s (80 k-points) and 1.8 min (20 k-points, spin-polarised, light settings) on 16 vCPUs.", "The learned potential PET-OMat, finite-difference Hessian to precondition DFT's relaxation (12 atoms): 8 s on 4 vCPUs (AMD EPYC).", "VASP, rVV10 relaxation (12 atoms, 48 k-points, 3 steps): 4.4 min on 16 vCPUs (AMD EPYC).", "VASP, rVV10 single point with band energies (12 atoms, 80 k-points, bands at 107 k-points): 3.9 min on 16 vCPUs (AMD EPYC).", "Together these used 3.1 vCPU-hours."]}}